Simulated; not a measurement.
{"formula": "BaCa(SO4)2", "space_group": "P-3m1", "property": "infrared spectrum", "method": {"name": "r²SCAN, from the harmonic vibrations at Γ and the Born charges", "program": "dft", "known_error": "In our tests of r²SCAN on 200 measured infrared and Raman lines of 41 crystals, half of the frequencies were within 1.6% and nine in ten within 7%, soft ones worst, but no intensity was compared with a measurement."}, "notes": ["By symmetry, the optical modes are 4A1g + 5Eg, seen in Raman spectra alone; 5A2u + 6Eu, seen in infrared spectra alone; and A1u + A2g, seen in neither.", "Only a few kinds of bond are examined in naming a mode's motion, so it may also stretch others.", "The lines are at their harmonic, transverse frequencies, and a negative one is imaginary. Stability away from Γ wasn't calculated. Intensities are areas, averaged over directions and for a mole of the formula as it's written. A relative one has the largest as 100, and is null where symmetry forbids the line. Brackets give the direction of the field that is absorbed. Only the main shares of the kinetic energy are given.", "The remaining notes are on the crystal's structure and ground state.", "The gap in r²SCAN is typically 20 to 30% too narrow, by our tests."], "caution": "Some of these results are doubtful; see the notes after them.", "values": {"infrared_active_lines": 11, "strongest_line_cm-1": null, "as_calculated_for_the_unstable_structure": {"strongest_line_cm-1": 1108, "its_intensity_km_per_mol": 4297, "total_intensity_km_per_mol": 7379, "highest_polar_longitudinal_frequency_cm-1": 1213, "lines": [{"frequency_cm-1": -42, "symmetry": "A2g", "relative_intensity": null, "raman_active": false, "kinetic_energy": "O 100%", "motion": "turns SO₄ groups"}, {"frequency_cm-1": 3, "symmetry": "A1u", "relative_intensity": null, "raman_active": false, "kinetic_energy": "O 100%", "motion": "turns SO₄ groups"}, {"frequency_cm-1": 58, "symmetry": "Eu (⊥ c)", "relative_intensity": 2, "raman_active": false, "kinetic_energy": "Ba 45%, O 38%"}, {"frequency_cm-1": 105, "symmetry": "Eg", "relative_intensity": null, "raman_active": true, "kinetic_energy": "O 83%, S 17%", "motion": "shifts SO₄ groups"}, {"frequency_cm-1": 121, "symmetry": "Eu (⊥ c)", "relative_intensity": 2, "raman_active": false, "kinetic_energy": "O 79%, Ba 18%", "motion": "turns SO₄ groups"}, {"frequency_cm-1": 150, "symmetry": "A2u (∥ c)", "relative_intensity": 3, "raman_active": false, "kinetic_energy": "Ba 61%, O 25%"}, {"frequency_cm-1": 170, "symmetry": "Eg", "relative_intensity": null, "raman_active": true, "kinetic_energy": "O 87%", "motion": "turns SO₄ groups"}, {"frequency_cm-1": 182, "symmetry": "A1g", "relative_intensity": null, "raman_active": true, "kinetic_energy": "O 62%, S 38%", "motion": "shifts SO₄ groups"}, {"frequency_cm-1": 219, "symmetry": "Eu (⊥ c)", "relative_intensity": 17, "raman_active": false, "kinetic_energy": "Ca 76%, O 21%"}, {"frequency_cm-1": 307, "symmetry": "A2u (∥ c)", "relative_intensity": 8, "raman_active": false, "kinetic_energy": "Ca 88%"}, {"frequency_cm-1": 434, "symmetry": "Eu (⊥ c)", "relative_intensity": 0, "raman_active": false, "kinetic_energy": "O 100%", "motion": "bends SO₄ groups"}, {"frequency_cm-1": 443, "symmetry": "Eg", "relative_intensity": null, "raman_active": true, "kinetic_energy": "O 100%", "motion": "bends SO₄ groups"}, {"frequency_cm-1": 603, "symmetry": "A2u (∥ c)", "relative_intensity": 5, "raman_active": false, "kinetic_energy": "O 77%, S 23%", "motion": "bends SO₄ groups"}, {"frequency_cm-1": 618, "symmetry": "Eg", "relative_intensity": null, "raman_active": true, "kinetic_energy": "O 73%, S 27%", "motion": "bends SO₄ groups"}, {"frequency_cm-1": 618, "symmetry": "Eu (⊥ c)", "relative_intensity": 5, "raman_active": false, "kinetic_energy": "O 71%, S 28%", "motion": "bends SO₄ groups"}, {"frequency_cm-1": 624, "symmetry": "A1g", "relative_intensity": null, "raman_active": true, "kinetic_energy": "O 83%, S 17%", "motion": "bends SO₄ groups"}, {"frequency_cm-1": 1023, "symmetry": "A1g", "relative_intensity": null, "raman_active": true, "kinetic_energy": "O 99%", "motion": "stretches S–O symmetrically"}, {"frequency_cm-1": 1024, "symmetry": "A2u (∥ c)", "relative_intensity": 0, "raman_active": false, "kinetic_energy": "O 99%", "motion": "stretches S–O symmetrically"}, {"frequency_cm-1": 1108, "symmetry": "Eu (⊥ c)", "relative_intensity": 100, "raman_active": false, "kinetic_energy": "O 57%, S 43%", "motion": "stretches S–O antisymmetrically"}, {"frequency_cm-1": 1109, "symmetry": "Eg", "relative_intensity": null, "raman_active": true, "kinetic_energy": "O 57%, S 43%", "motion": "stretches S–O antisymmetrically"}, {"frequency_cm-1": 1129, "symmetry": "A2u (∥ c)", "relative_intensity": 30, "raman_active": false, "kinetic_energy": "O 56%, S 44%", "motion": "stretches S–O antisymmetrically"}, {"frequency_cm-1": 1189, "symmetry": "A1g", "relative_intensity": null, "raman_active": true, "kinetic_energy": "O 55%, S 45%", "motion": "stretches S–O antisymmetrically"}]}}, "structure": {"cell": {"a": 5.333, "c": 7.754}, "sites": [["Ba", "1a", 0, 0, 0], ["Ca", "1b", 0, 0, 0.5], ["S", "2d", "1/3", "2/3", 0.2331], ["O", "2d", "1/3", "2/3", 0.0427], ["O", "6i", 0.1823, 0.8177, 0.2961]], "relaxed_in": "r²SCAN", "starting_structure": "a calculated one from the Alexandria database"}, "ground_state": {"method": "r²SCAN", "program": "dft", "energy_above_hull_meV_per_atom": 37, "magnetic_order": "none"}, "notes_on_the_results": {"notes": ["No line or strength counts as a value, since the structure is unstable.", "The Born charges, as means over directions and each element's atoms, are 2.61 for Ba, 2.71 for Ca, 3.57 for S and −1.56 for O. A line's dipole needn't follow from the mean Born charges, since their principal values run from −2.76 to −0.89 for O.", "An imaginary frequency means that in r²SCAN the crystal would distort along that vibration. Moving the atoms along the vibration at 42i cm⁻¹ would lower the space group to P-3."]}, "run_times": {"this_property": ["r²SCAN DFPT Γ-point phonons, permittivity and Born charges with their ground state (12 atoms, 75 k-points, further k-points of its own for the field's response): 28 s on 16 vCPUs (Intel Xeon)."]}}